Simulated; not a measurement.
{"material": "amorphous Nb₂O₅ on SiGe₃", "family": "amorphous insulators on silicon, germanium and other cubic channels", "design": {"channel": "SiGe3", "host": "Nb", "guest": null, "share": 0.2, "nitrogen": 0}, "what": "one periodic stack of amorphous Nb₂O₅ and SiGe₃(001), with two interfaces", "formula": "Nb34Ge64O101Si24", "method": "A stack is periodic, with two abrupt interfaces on SiGe₃(001), and has no native oxide, interlayer, hydrogen or fixed charge. The insulator has just enough extra anions to take the electrons of the faces' cut bonds. The channel is an unstrained, ordered cell of eight atoms, and not a random alloy. The insulator was melted and quenched between the faces by the learned potential PET-MAD, with every mass set to 25 u, under restraints that keep the channel whole, its back bonds free of anions, the anions apart and the film unpolarised. Then r²SCAN relaxed it for up to about eight steps at one k-point, with the channel's inner planes held, and lined up the two sides by the potentials at their atoms. The insulator's edges are medians over 6 cells of the glass alone, which PET-MAD quenched and r²SCAN relaxed. They are from PBE0 with 1/ε∞ of exact exchange, in one snapshot of PET-MAD's zero-point and 300 K vibrations. The channel's edges are HSE06's at r²SCAN's lattice, with the valence edge raised as spin–orbit coupling raises r²SCAN's. The code is our DFT code, but for the channel's lattice and spin–orbit shift and the glass's ε∞, which are VASP's.", "check_against_measurements": {"summary": "This method failed its check, against internal photoemission from one group on 12 channels and photoemission from seven groups on silicon. Between channels, a change in the insulator's conduction edge over the channel's valence edge was 0.68 eV off (root mean square), where 0.5 was allowed and predicting no change gives 0.70. A change of insulator was 0.69 eV off for electrons, against 0.64, and 0.87 for holes, against 0.92. Without silica, both were about twice as far off as predicting no change. Against internal photoemission, the conduction edges of insulators other than silica lay 0.5 eV too low on silicon, on average, and 0.5 eV too high on germanium. Barriers for holes were 0.7 eV too high on average, and Al₂O₃'s and HfO₂'s on silicon 0.9 to 2.3 eV too high. Nine of the alloy channels weren't compared, SiGe among them. The channel's gap, which the barrier for electrons subtracts, is unchecked, as are the density, the permittivity and the bonds.", "properties": {}}, "caveats": ["The potential feels no long-range field, and it sets where the ions near the interface end up, and so the interface's dipole. Melting eight pairs again in r²SCAN moved their mean barriers by up to 0.7 eV, and the standard errors leave that out.", "A stack has a gap if r²SCAN gives it over 0.3 eV at its one k-point. The others are averaged in, and the mean is unsound if they are the majority.", "By our own rule, a cell is partly crystallised if its cations' strongest Bragg peak is over half a perfect crystal's. Glassy ones have 0.15 to 0.4 of it, and some lie between.", "The hybrid's gaps of these glasses can miss those of real films by about 2 eV either way. Silica's is 9.9 eV against a measured 8.9 (Afanas'ev and Stesmans, 2000)."], "this_stack": {"electron_barrier_ev": null, "hole_barrier_ev": null, "r2scan_gap_at_one_k_point_ev": 0.022}, "mean_of_all_stacks": {"electron_barrier_ev": null, "hole_barrier_ev": null, "percent_with_a_gap": 30.0}, "partly_crystallised": false, "strongest_bragg_peak_of_the_cations": 0.312, "mean_atom_of_the_channel_faces": {"bonds_to_insulator_anions": 2.062, "bonds_to_insulator_cations": 0.0, "bonds_along_the_face": 0.0, "share_with_under_four_bonds": 0.062}, "largest_force_left_ev_angstrom": 0.072, "quench_ps": 14.7, "structure_from_learned_potential": {"lattice_angstrom": [[11.229, 0.0, 0.0], [0.0, 11.229, 0.0], [0.0, 0.0, 39.174]], "sites_fractional": [["Ge", 0.0157, 0.0345, 0.3562], ["Ge", 0.2187, 0.2551, 0.3561], ["Ge", 0.9886, 0.4873, 0.3647], ["Ge", 0.2723, 0.7542, 0.3544], ["Ge", 0.4861, 0.9645, 0.3576], ["Ge", 0.7777, 0.2621, 0.3535], ["Ge", 0.5261, 0.5267, 0.3537], ["Ge", 0.7291, 0.7453, 0.353], ["Ge", 0.3726, 0.1255, 0.3271], ["Ge", 0.3786, 0.6218, 0.3168], ["Ge", 0.8808, 0.1274, 0.3158], ["Ge", 0.8764, 0.621, 0.3238], ["Si", 0.1141, 0.39, 0.3195], ["Si", 0.1254, 0.8792, 0.3246], ["Si", 0.6322, 0.3759, 0.3218], ["Si", 0.6205, 0.8772, 0.3166], ["Si", 0.2501, 0.0009, 0.2889], ["Si", 0.248, 0.4979, 0.2857], ["Si", 0.7495, 0.0002, 0.2854], ["Si", 0.7511, 0.5011, 0.287], ["Ge", 0.0055, 0.2567, 0.284], ["Ge", 0.0009, 0.7524, 0.2889], ["Ge", 0.4997, 0.2494, 0.2891], ["Ge", 0.5013, 0.7513, 0.2834], ["Ge", 0.1264, 0.1236, 0.2508], ["Ge", 0.3736, 0.3764, 0.2508], ["Ge", 0.1264, 0.6236, 0.2508], ["Ge", 0.3736, 0.8764, 0.2508], ["Ge", 0.6264, 0.1236, 0.2508], ["Ge", 0.8736, 0.3764, 0.2508], ["Ge", 0.6264, 0.6236, 0.2508], ["Ge", 0.8736, 0.8764, 0.2508], ["Ge", 0.0014, 0.9986, 0.2142], ["Ge", 0.2486, 0.2514, 0.2142], ["Ge", 0.0014, 0.4986, 0.2142], ["Ge", 0.2486, 0.7514, 0.2142], ["Ge", 0.5014, 0.9986, 0.2142], ["Ge", 0.7486, 0.2514, 0.2142], ["Ge", 0.5014, 0.4986, 0.2142], ["Ge", 0.7486, 0.7514, 0.2142], ["Ge", 0.3736, 0.1236, 0.1784], ["Ge", 0.3736, 0.6236, 0.1784], ["Ge", 0.8736, 0.1236, 0.1784], ["Ge", 0.8736, 0.6236, 0.1784], ["Si", 0.1264, 0.3764, 0.1784], ["Si", 0.1264, 0.8764, 0.1784], ["Si", 0.6264, 0.3764, 0.1784], ["Si", 0.6264, 0.8764, 0.1784], ["Si", 0.2486, 0.9986, 0.1433], ["Si", 0.2486, 0.4986, 0.1433], ["Si", 0.7486, 0.9986, 0.1433], ["Si", 0.7486, 0.4986, 0.1433], ["Ge", 0.0014, 0.2514, 0.1433], ["Ge", 0.0014, 0.7514, 0.1433], ["Ge", 0.5014, 0.2514, 0.1433], ["Ge", 0.5014, 0.7514, 0.1433], ["Ge", 0.1264, 0.1236, 0.1075], ["Ge", 0.3736, 0.3764, 0.1075], ["Ge", 0.1264, 0.6236, 0.1075], ["Ge", 0.3736, 0.8764, 0.1075], ["Ge", 0.6264, 0.1236, 0.1075], ["Ge", 0.8736, 0.3764, 0.1075], ["Ge", 0.6264, 0.6236, 0.1075], ["Ge", 0.8736, 0.8764, 0.1075], ["Ge", 0.0057, 0.9952, 0.0715], ["Ge", 0.2497, 0.2563, 0.0674], ["Ge", 0.0005, 0.5034, 0.0693], ["Ge", 0.2574, 0.7416, 0.0732], ["Ge", 0.4971, 0.003, 0.0701], ["Ge", 0.7455, 0.2491, 0.0686], ["Ge", 0.5016, 0.4982, 0.0678], ["Ge", 0.7456, 0.7522, 0.0686], ["Ge", 0.3711, 0.122, 0.0306], ["Ge", 0.3484, 0.6028, 0.0336], ["Ge", 0.8857, 0.1217, 0.0346], ["Ge", 0.8696, 0.6226, 0.0316], ["Si", 0.1337, 0.3955, 0.0312], ["Si", 0.137, 0.8689, 0.04], ["Si", 0.6294, 0.374, 0.0295], ["Si", 0.6148, 0.8771, 0.034], ["Si", 0.2628, 0.9668, 0.0015], ["Si", 0.1807, 0.5216, 0.982], ["Si", 0.7037, 0.9881, 0.9896], ["Si", 0.7807, 0.4695, 0.9954], ["Ge", 0.9923, 0.2701, 0.0007], ["Ge", 0.0184, 0.7502, 0.0016], ["Ge", 0.5249, 0.2198, 0.9924], ["Ge", 0.4579, 0.7615, 0.0033], ["O", 0.0702, 0.98, 0.9091], ["O", 0.7093, 0.4991, 0.8564], ["O", 0.8833, 0.3665, 0.3677], ["O", 0.6921, 0.8904, 0.9584], ["O", 0.1773, 0.4692, 0.6782], ["O", 0.1338, 0.4232, 0.8857], ["O", 0.5795, 0.6823, 0.7227], ["O", 0.8738, 0.3647, 0.9849], ["O", 0.3662, 0.032, 0.8265], ["O", 0.7646, 0.8333, 0.3874], ["O", 0.0312, 0.1977, 0.9602], ["O", 0.8, 0.5228, 0.7742], ["O", 0.521, 0.5674, 0.4855], ["O", 0.568, 0.2932, 0.648], ["O", 0.4066, 0.4393, 0.6027], ["O", 0.2227, 0.7729, 0.8025], ["O", 0.2425, 0.2385, 0.9204], ["Nb", 0.5381, 0.3729, 0.6834], ["O", 0.7567, 0.7152, 0.9086], ["O", 0.3848, 0.4308, 0.9037], ["Nb", 0.3939, 0.5884, 0.5983], ["O", 0.4135, 0.7531, 0.6834], ["O", 0.5743, 0.9879, 0.8424], ["O", 0.8562, 0.6982, 0.7248], ["O", 0.8582, 0.0589, 0.9309], ["O", 0.7254, 0.3643, 0.9028], ["O", 0.574, 0.5921, 0.9102], ["Nb", 0.9916, 0.5976, 0.8564], ["Nb", 0.4519, 0.807, 0.7271], ["Nb", 0.0129, 0.0058, 0.952], ["O", 0.7029, 0.7679, 0.6746], ["Nb", 0.4082, 0.2536, 0.906], ["Nb", 0.3885, 0.5247, 0.504], ["O", 0.9931, 0.3892, 0.7577], ["O", 0.5147, 0.2974, 0.8678], ["Nb", 0.297, 0.5033, 0.4099], ["O", 0.2901, 0.5246, 0.4551], ["O", 0.6382, 0.1917, 0.8138], ["O", 0.9558, 0.4973, 0.7028], ["O", 0.7015, 0.7675, 0.7734], ["O", 0.4128, 0.0907, 0.8927], ["Nb", 0.7504, 0.0029, 0.4035], ["O", 0.417, 0.2574, 0.7039], ["O", 0.1644, 0.5839, 0.8417], ["O", 0.9238, 0.007, 0.3902], ["O", 0.6229, 0.6383, 0.3675], ["O", 0.2509, 0.1337, 0.7654], ["O", 0.6302, 0.107, 0.9798], ["Nb", 0.6251, 0.7733, 0.9297], ["O", 0.0365, 0.2464, 0.6891], ["O", 0.5256, 0.6625, 0.6229], ["O", 0.9933, 0.8788, 0.8161], ["Nb", 0.8544, 0.1358, 0.8896], ["O", 0.4516, 0.4938, 0.3932], ["O", 0.4239, 0.5209, 0.6802], ["Nb", 0.0769, 0.3725, 0.7102], ["Nb", 0.9194, 0.9627, 0.779], ["O", 0.2594, 0.88, 0.8693], ["O", 0.9624, 0.1185, 0.7836], ["O", 0.7004, 0.1594, 0.8771], ["O", 0.6517, 0.3422, 0.7201], ["O", 0.1685, 0.0137, 0.973], ["O", 0.3548, 0.6536, 0.7537], ["Nb", 0.2718, 0.6024, 0.6769], ["O", 0.0032, 0.4416, 0.8268], ["Nb", 0.6413, 0.856, 0.8122], ["O", 0.5752, 0.909, 0.7175], ["Nb", 0.422, 0.9398, 0.8687], ["O", 0.5045, 0.7006, 0.9609], ["O", 0.8417, 0.2772, 0.8356], ["O", 0.2653, 0.6387, 0.6304], ["O", 0.8232, 0.9365, 0.7379], ["O", 0.6445, 0.4024, 0.8072], ["O", 0.7317, 0.1692, 0.3858], ["O", 0.6685, 0.7228, 0.8391], ["Nb", 0.2452, 0.1517, 0.8142], ["O", 0.8445, 0.0229, 0.9974], ["O", 0.1179, 0.651, 0.9799], ["O", 0.5631, 0.5984, 0.7885], ["Nb", 0.1745, 0.7751, 0.7537], ["O", 0.5275, 0.8599, 0.9013], ["Nb", 0.3563, 0.2618, 0.7475], ["Nb", 0.5127, 0.0892, 0.8022], ["O", 0.1224, 0.1414, 0.3706], ["O", 0.4394, 0.8057, 0.8371], ["O", 0.8021, 0.2632, 0.7671], ["O", 0.5248, 0.9305, 0.7811], ["O", 0.2262, 0.3491, 0.7353], ["O", 0.982, 0.8503, 0.9662], ["O", 0.3971, 0.3725, 0.5082], ["Nb", 0.6425, 0.2974, 0.7658], ["O", 0.6492, 0.5117, 0.6708], ["O", 0.3868, 0.5918, 0.8304], ["O", 0.2394, 0.6415, 0.3867], ["O", 0.9083, 0.5405, 0.895], ["O", 0.1088, 0.2645, 0.8082], ["O", 0.3774, 0.8563, 0.371], ["Nb", 0.4056, 0.5744, 0.9244], ["O", 0.0689, 0.6342, 0.7618], ["O", 0.3046, 0.878, 0.74], ["O", 0.5455, 0.1602, 0.7554], ["O", 0.186, 0.7048, 0.7064], ["Nb", 0.0594, 0.9221, 0.8594], ["Nb", 0.5787, 0.6558, 0.6699], ["Nb", 0.4072, 0.5397, 0.7842], ["O", 0.2702, 0.2702, 0.8512], ["O", 0.9723, 0.2547, 0.8952], ["Nb", 0.0997, 0.3194, 0.9219], ["O", 0.4041, 0.2263, 0.7996], ["O", 0.0526, 0.7529, 0.8697], ["O", 0.2703, 0.4385, 0.7978], ["Nb", 0.7439, 0.5259, 0.9098], ["O", 0.7422, 0.529, 0.9588], ["O", 0.7729, 0.9571, 0.8052], ["Nb", 0.9386, 0.2909, 0.7967], ["Nb", 0.7081, 0.5795, 0.8124], ["O", 0.4665, 0.3987, 0.7591], ["O", 0.1006, 0.4389, 0.9551], ["O", 0.1419, 0.0432, 0.8361], ["Nb", 0.6709, 0.3167, 0.8535], ["O", 0.3733, 0.6098, 0.5506], ["O", 0.8802, 0.6437, 0.8264], ["O", 0.913, 0.0152, 0.8621], ["O", 0.0545, 0.8853, 0.7523], ["O", 0.4834, 0.2566, 0.9479], ["Nb", 0.7239, 0.8068, 0.7239], ["Nb", 0.2876, 0.7188, 0.8443], ["Nb", 0.9296, 0.5669, 0.745], ["O", 0.3238, 0.6686, 0.8956], ["O", 0.3614, 0.8768, 0.9849], ["Nb", 0.1733, 0.404, 0.8359], ["O", 0.5746, 0.9931, 0.3922], ["O", 0.3108, 0.5316, 0.9632], ["O", 0.2421, 0.3556, 0.3921], ["O", 0.7556, 0.0108, 0.4465]]}, "structure_after_r2scan": {"lattice_angstrom": [[11.229, 0.0, 0.0], [0.0, 11.229, 0.0], [0.0, 0.0, 39.174]], "sites_fractional": [["Ge", 0.0155, 0.0317, 0.3591], ["Ge", 0.215, 0.2534, 0.3571], ["Ge", 0.9852, 0.4833, 0.3715], ["Ge", 0.2754, 0.7533, 0.3563], ["Ge", 0.4879, 0.9618, 0.3599], ["Ge", 0.7768, 0.2592, 0.3577], ["Ge", 0.5303, 0.5259, 0.3545], ["Ge", 0.7314, 0.7419, 0.355], ["Ge", 0.3735, 0.1246, 0.3279], ["Ge", 0.379, 0.6203, 0.318], ["Ge", 0.8801, 0.1267, 0.3184], ["Ge", 0.8818, 0.6154, 0.325], ["Si", 0.1085, 0.3923, 0.321], ["Si", 0.1259, 0.8772, 0.3265], ["Si", 0.635, 0.3731, 0.3234], ["Si", 0.6225, 0.875, 0.3177], ["Si", 0.2497, 0.9997, 0.2897], ["Si", 0.2462, 0.4959, 0.2863], ["Si", 0.7499, 0.0005, 0.286], ["Si", 0.7523, 0.5011, 0.2879], ["Ge", 0.0046, 0.2559, 0.2851], ["Ge", 0.0007, 0.7516, 0.2892], ["Ge", 0.5007, 0.2498, 0.2894], ["Ge", 0.5014, 0.7508, 0.2842], ["Ge", 0.1264, 0.1236, 0.2508], ["Ge", 0.3736, 0.3764, 0.2508], ["Ge", 0.1264, 0.6236, 0.2508], ["Ge", 0.3736, 0.8764, 0.2508], ["Ge", 0.6264, 0.1236, 0.2508], ["Ge", 0.8736, 0.3764, 0.2508], ["Ge", 0.6264, 0.6236, 0.2508], ["Ge", 0.8736, 0.8764, 0.2508], ["Ge", 0.0014, 0.9986, 0.2142], ["Ge", 0.2486, 0.2514, 0.2142], ["Ge", 0.0014, 0.4986, 0.2142], ["Ge", 0.2486, 0.7514, 0.2142], ["Ge", 0.5014, 0.9986, 0.2142], ["Ge", 0.7486, 0.2514, 0.2142], ["Ge", 0.5014, 0.4986, 0.2142], ["Ge", 0.7486, 0.7514, 0.2142], ["Ge", 0.3736, 0.1236, 0.1784], ["Ge", 0.3736, 0.6236, 0.1784], ["Ge", 0.8736, 0.1236, 0.1784], ["Ge", 0.8736, 0.6236, 0.1784], ["Si", 0.1264, 0.3764, 0.1784], ["Si", 0.1264, 0.8764, 0.1784], ["Si", 0.6264, 0.3764, 0.1784], ["Si", 0.6264, 0.8764, 0.1784], ["Si", 0.2486, 0.9986, 0.1433], ["Si", 0.2486, 0.4986, 0.1433], ["Si", 0.7486, 0.9986, 0.1433], ["Si", 0.7486, 0.4986, 0.1433], ["Ge", 0.0014, 0.2514, 0.1433], ["Ge", 0.0014, 0.7514, 0.1433], ["Ge", 0.5014, 0.2514, 0.1433], ["Ge", 0.5014, 0.7514, 0.1433], ["Ge", 0.1264, 0.1236, 0.1075], ["Ge", 0.3736, 0.3764, 0.1075], ["Ge", 0.1264, 0.6236, 0.1075], ["Ge", 0.3736, 0.8764, 0.1075], ["Ge", 0.6264, 0.1236, 0.1075], ["Ge", 0.8736, 0.3764, 0.1075], ["Ge", 0.6264, 0.6236, 0.1075], ["Ge", 0.8736, 0.8764, 0.1075], ["Ge", 0.0045, 0.9957, 0.0728], ["Ge", 0.2489, 0.2573, 0.0686], ["Ge", 0.0005, 0.5031, 0.0696], ["Ge", 0.2579, 0.7408, 0.0736], ["Ge", 0.4961, 0.0029, 0.0714], ["Ge", 0.7453, 0.2478, 0.0693], ["Ge", 0.5001, 0.4996, 0.069], ["Ge", 0.7453, 0.7514, 0.07], ["Ge", 0.3687, 0.1222, 0.0328], ["Ge", 0.3467, 0.599, 0.034], ["Ge", 0.8846, 0.1196, 0.0361], ["Ge", 0.8677, 0.6246, 0.0324], ["Si", 0.1312, 0.3904, 0.0317], ["Si", 0.135, 0.8694, 0.042], ["Si", 0.6262, 0.3744, 0.0316], ["Si", 0.6104, 0.8716, 0.0364], ["Si", 0.2616, 0.9675, 0.0045], ["Si", 0.1784, 0.5172, 0.9842], ["Si", 0.6977, 0.9843, 0.9933], ["Si", 0.7784, 0.4674, 0.9986], ["Ge", 0.9904, 0.2656, 0.0024], ["Ge", 0.0192, 0.7509, 0.0042], ["Ge", 0.5227, 0.2195, 0.9968], ["Ge", 0.4557, 0.7589, 0.0061], ["O", 0.0742, 0.9817, 0.9096], ["O", 0.696, 0.4938, 0.86], ["O", 0.8768, 0.3663, 0.3738], ["O", 0.6838, 0.8912, 0.9608], ["O", 0.1825, 0.4649, 0.6773], ["O", 0.1145, 0.432, 0.885], ["O", 0.5711, 0.6831, 0.7181], ["O", 0.8717, 0.3633, 0.9889], ["O", 0.3573, 0.0484, 0.8317], ["O", 0.7675, 0.8282, 0.3898], ["O", 0.0265, 0.1984, 0.9613], ["O", 0.8117, 0.5025, 0.7814], ["O", 0.5368, 0.5236, 0.495], ["O", 0.5784, 0.2816, 0.6497], ["O", 0.4053, 0.4432, 0.607], ["O", 0.2227, 0.7675, 0.8011], ["O", 0.2362, 0.2466, 0.9217], ["Nb", 0.5378, 0.3743, 0.6813], ["O", 0.7502, 0.7119, 0.9117], ["O", 0.3827, 0.428, 0.9051], ["Nb", 0.3864, 0.5892, 0.5962], ["O", 0.4042, 0.7574, 0.6793], ["O", 0.566, 0.9961, 0.8441], ["O", 0.8194, 0.6821, 0.7322], ["O", 0.8583, 0.0525, 0.9342], ["O", 0.7127, 0.3596, 0.9065], ["O", 0.5698, 0.5884, 0.9139], ["Nb", 0.9908, 0.5887, 0.8611], ["Nb", 0.4432, 0.8066, 0.7228], ["Nb", 0.0207, 0.0065, 0.9526], ["O", 0.7007, 0.7719, 0.6728], ["Nb", 0.406, 0.2501, 0.9098], ["Nb", 0.3885, 0.5041, 0.5043], ["O", 0.9905, 0.3905, 0.7558], ["O", 0.5113, 0.2847, 0.8705], ["Nb", 0.3027, 0.4993, 0.41], ["O", 0.3039, 0.5136, 0.4559], ["O", 0.637, 0.1931, 0.8147], ["O", 0.9587, 0.507, 0.7025], ["O", 0.6491, 0.7952, 0.7686], ["O", 0.4053, 0.0847, 0.898], ["Nb", 0.7525, 0.9981, 0.4059], ["O", 0.4155, 0.2669, 0.7032], ["O", 0.1673, 0.5904, 0.8447], ["O", 0.9275, 0.0049, 0.3941], ["O", 0.6234, 0.6381, 0.3702], ["O", 0.2515, 0.1262, 0.7655], ["O", 0.6285, 0.1076, 0.9854], ["Nb", 0.6185, 0.7738, 0.9315], ["O", 0.029, 0.2479, 0.6902], ["O", 0.5183, 0.6697, 0.6204], ["O", 0.9925, 0.8708, 0.8162], ["Nb", 0.8591, 0.1193, 0.8915], ["O", 0.457, 0.4884, 0.3941], ["O", 0.4234, 0.5282, 0.6797], ["Nb", 0.076, 0.3764, 0.7085], ["Nb", 0.9138, 0.9599, 0.7812], ["O", 0.2484, 0.8748, 0.8683], ["O", 0.9492, 0.1181, 0.7872], ["O", 0.709, 0.157, 0.8779], ["O", 0.6449, 0.3581, 0.7208], ["O", 0.1728, 0.0193, 0.9754], ["O", 0.3626, 0.6618, 0.7528], ["Nb", 0.2702, 0.6036, 0.6743], ["O", 0.005, 0.4493, 0.8258], ["Nb", 0.6196, 0.8602, 0.8113], ["O", 0.5644, 0.9134, 0.715], ["Nb", 0.4161, 0.943, 0.8703], ["O", 0.5012, 0.7021, 0.9633], ["O", 0.8382, 0.2924, 0.835], ["O", 0.2577, 0.6419, 0.6287], ["O", 0.8216, 0.9253, 0.7394], ["O", 0.6295, 0.4003, 0.8101], ["O", 0.733, 0.1682, 0.3908], ["O", 0.658, 0.7184, 0.8346], ["Nb", 0.2294, 0.1524, 0.8136], ["O", 0.8375, 0.0152, 0.0021], ["O", 0.1174, 0.6477, 0.9841], ["O", 0.5761, 0.5892, 0.7843], ["Nb", 0.1714, 0.776, 0.7528], ["O", 0.5207, 0.8571, 0.9018], ["Nb", 0.3519, 0.2588, 0.7469], ["Nb", 0.5011, 0.1018, 0.8054], ["O", 0.1193, 0.1425, 0.3733], ["O", 0.4399, 0.816, 0.8345], ["O", 0.7937, 0.2626, 0.767], ["O", 0.5072, 0.9591, 0.7819], ["O", 0.2183, 0.3442, 0.7369], ["O", 0.989, 0.8538, 0.9688], ["O", 0.3737, 0.3574, 0.5158], ["Nb", 0.635, 0.3057, 0.7658], ["O", 0.645, 0.5138, 0.6664], ["O", 0.3994, 0.5948, 0.8293], ["O", 0.2457, 0.6416, 0.3895], ["O", 0.901, 0.5309, 0.8988], ["O", 0.1024, 0.2712, 0.8058], ["O", 0.3799, 0.8543, 0.3738], ["Nb", 0.3999, 0.5736, 0.9249], ["O", 0.0557, 0.6394, 0.7624], ["O", 0.3004, 0.8786, 0.739], ["O", 0.5352, 0.1746, 0.7565], ["O", 0.1858, 0.6979, 0.707], ["Nb", 0.0599, 0.9099, 0.86], ["Nb", 0.575, 0.6584, 0.6657], ["Nb", 0.4161, 0.5456, 0.7825], ["O", 0.2541, 0.2743, 0.8509], ["O", 0.972, 0.2413, 0.8954], ["Nb", 0.0933, 0.324, 0.9214], ["O", 0.389, 0.2366, 0.7998], ["O", 0.0362, 0.7481, 0.8745], ["O", 0.2683, 0.4537, 0.7972], ["Nb", 0.7358, 0.52, 0.9129], ["O", 0.7385, 0.5244, 0.9618], ["O", 0.7671, 0.9433, 0.8062], ["Nb", 0.9294, 0.2978, 0.7957], ["Nb", 0.7077, 0.5672, 0.8161], ["O", 0.458, 0.3992, 0.7591], ["O", 0.0958, 0.4373, 0.9565], ["O", 0.1306, 0.0442, 0.8359], ["Nb", 0.6657, 0.3103, 0.8555], ["O", 0.3625, 0.5977, 0.5499], ["O", 0.8693, 0.6339, 0.8338], ["O", 0.9081, 0.9937, 0.8648], ["O", 0.054, 0.8868, 0.7531], ["O", 0.477, 0.2542, 0.9522], ["Nb", 0.7125, 0.8122, 0.7213], ["Nb", 0.2948, 0.7192, 0.8428], ["Nb", 0.9237, 0.5621, 0.746], ["O", 0.327, 0.6704, 0.8948], ["O", 0.3598, 0.8758, 0.9891], ["Nb", 0.1727, 0.412, 0.8338], ["O", 0.5761, 0.9877, 0.3948], ["O", 0.3057, 0.53, 0.9638], ["O", 0.2449, 0.3518, 0.3931], ["O", 0.7539, 0.9964, 0.4491]]}, "definitions": "The barrier for holes is the channel's valence edge less the insulator's, and that for electrons is the insulator's conduction edge less the channel's. By our own rule, the glass's valence edge passes over one filled level for every 20 anions, which in oxides usually puts it 0.2 to 0.7 eV under the highest, and with nitrogen can put it further. Its conduction edge passes over up to as many empty levels that are spread over fewer than ten atoms.", "notes_on_the_results": {"why_null": "Most of this design's stacks have no gap, so charge can cross their interfaces and pin the line-up. The mean barriers are left null, as are those of each stack with no gap."}, "run_times": ["r²SCAN and HSE06 on the channel's crystal in our DFT code (8 atoms): 227 s on 16 vCPUs (AMD EPYC).", "melt, quench and vibrations of the glass with PET-MAD, 6 runs (98 atoms): 1,696 to 1,790 s each on 4 vCPUs (Intel Xeon).", "r²SCAN relaxation of the glass in our DFT code, 6 runs (98 atoms): 217 to 749 s each on 16 vCPUs (AMD EPYC, Intel Xeon).", "levels of the glass in our DFT code, once with HSE06 and twice with dielectric-dependent PBE0, 6 runs (98 atoms): 242 to 459 s each on 16 vCPUs (AMD EPYC).", "melt and quench of the insulator on the channel with PET-MAD, 10 runs (223 atoms): 656 to 1,384 s each on 16 vCPUs (AMD EPYC, Intel Xeon).", "r²SCAN relaxation of the stack in our DFT code, 10 runs (223 atoms): 254 to 726 s each on 16 vCPUs (AMD EPYC, Intel Xeon)."]}